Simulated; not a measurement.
{"material": "amorphous Ge₂₆Te₆₇Se₇", "family": "infrared chalcogenide glasses", "design": {"base": "Te", "second": "Ge", "second_percent": 26, "third": "Se", "third_percent": 7, "fourth": null, "fourth_percent": 0}, "nominal_atomic_percent": {"Ge": 26.0, "Se": 7.0, "Te": 67.0}, "method": "One cell of this glass, which learned potentials quenched from the melt and DFT then relaxed. One cell's values scatter about the glass's. The melts were cooled under a load, which was chosen to bring six trial glasses near their measured densities. So fast a quench leaves more disorder than a real glass has, and the composition may really crystallise or unmix. VASP then calculated the cells in r²SCAN+rVV10 at one k-point, without spin. A learned potential proposes how the ions follow a strain or a field, and directions in which it slides are pinned. That can leave one cell's modulus a fifth too high. The moduli are Voigt's averages, an upper bound. Neighbours are counted within 0.4 Å of the sum of their covalent radii but not across four-membered rings, and their means are over the atoms. The mean bond length averages each kind of bond's median. The formation energy is from the elements' crystals and molecules, with no correction. The electrons' responses are plain r²SCAN's. The spectrum is of independent electrons on a finer mesh, with the empty bands raised by HSE06's shift. Tauc's line is fitted where α is 100,000 to 400,000 per cm. The index is at 1550 nm, from that spectrum alone. The index leaves out the defects' absorption, below the Tauc gap or under 0.25 eV in r²SCAN. A nearly gapless cell's index can be a fifth from the others'.", "check_against_measurements": {"summary": "Against measurements on chalcogenide films and glasses, this method's mean error, and its root-mean-square error in a change, were: density 3% low and 4% (32 cases, and 1 with no value); Young's modulus 14% low and 20% (32 cases); index 7% high and 11% (18 cases); dielectric constant κ 4% high and 24% (8 cases, and 2 with no value); Tauc gap 22% low and 29% (27 cases). Over amorphous materials of all sorts, they were 1% high and 2% for 50 bond lengths, and 1% high and 13% for 53 coordination numbers. Between like materials the Tauc gap did no better than predicting no change. There were too few cases to judge dielectric constant κ. No formation energy or thermal conductivity was compared.", "properties": {"density": {"bar": "met", "least_change_taken_as_resolved": "10%"}, "Young's modulus": {"bar": "missed, with an error in a change of 20%, against a bar of 13% and 44% for predicting no change", "least_change_taken_as_resolved": "22%"}, "refractive index": {"bar": "missed, with an error in a change of 11%, against a bar of 3.5% and 22% for predicting no change", "least_change_taken_as_resolved": "13%"}, "mean bond length": {"bar": "missed, with an error in a change of 2.7% among films, against a bar of 2% and 22% for predicting no change", "least_change_taken_as_resolved": "4%"}, "mean coordination number": {"bar": "missed, with an error in a change of 13% (15% among films), against a bar of 10% and 69% for predicting no change", "least_change_taken_as_resolved": "17%"}}, "failed": {"Tauc gap, between like materials": "an error in a change of 29%, against a bar of 9% and 24% for predicting no change"}}, "atoms_in_the_cell": {"Ge": 26, "Se": 7, "Te": 67}, "density_g_per_cm3": 5.235, "youngs_modulus_gpa": 17.998, "mean_coordination": 2.66, "mean_bond_length_angstrom": 2.684, "formation_energy_ev_per_atom": 0.047, "refractive_index": 4.385, "tauc_gap_ev": 0.594, "bulk_modulus_gpa": 15.431, "shear_modulus_gpa": 6.893, "electronic_dielectric_constant": 15.223, "hse06_gap_between_levels_at_gamma_ev": 0.792, "failures": [], "structure_from_the_learned_potential": {"cubic_cell_side_angstrom": 15.093, "positions_angstrom": {"Ge": [[6.485, 14.36, 5.27], [14.712, 1.866, 3.48], [2.1, 9.588, 8.876], [13.574, 9.602, 5.029], [4.423, 12.467, 3.139], [2.219, 13.022, 9.445], [5.542, 5.163, 13.002], [3.414, 6.499, 7.143], [1.149, 7.216, 3.964], [2.752, 4.581, 10.659], [12.563, 12.468, 7.299], [4.417, 10.005, 10.059], [12.19, 11.627, 13.993], [5.511, 12.157, 8.928], [8.956, 14.203, 8.142], [14.306, 5.73, 4.445], [6.079, 6.97, 9.853], [10.62, 3.191, 2.608], [14.704, 3.987, 12.243], [7.667, 14.549, 11.392], [2.618, 0.077, 1.928], [2.742, 9.578, 1.698], [10.714, 9.021, 0.881], [8.393, 0.188, 14.423], [0.287, 0.519, 11.54], [3.045, 2.319, 13.918]], "Se": [[0.426, 2.628, 10.441], [1.41, 7.469, 7.948], [6.573, 13.504, 3.011], [9.733, 0.008, 12.455], [0.143, 14.095, 9.704], [13.258, 10.15, 7.316], [0.833, 9.508, 4.66]], "Te": [[11.81, 12.439, 9.742], [5.417, 8.085, 7.597], [1.279, 2.458, 5.366], [2.738, 14.162, 4.414], [9.298, 9.289, 6.799], [3.786, 4.14, 8.137], [8.153, 2.745, 14.905], [7.479, 8.957, 10.726], [4.219, 1.997, 1.179], [12.013, 9.368, 12.319], [2.367, 15.07, 13.035], [6.06, 8.061, 0.333], [12.22, 6.272, 7.693], [11.157, 0.124, 9.354], [9.476, 9.525, 13.732], [6.983, 2.878, 6.238], [3.969, 9.686, 14.508], [4.347, 14.494, 9.321], [9.983, 2.914, 9.392], [4.832, 5.347, 0.344], [13.931, 7.597, 13.437], [4.362, 9.929, 3.763], [12.38, 7.442, 4.203], [4.645, 1.133, 5.315], [1.936, 11.642, 7.249], [11.305, 2.643, 5.248], [2.99, 11.764, 11.689], [1.348, 4.253, 14.175], [12.708, 0.257, 4.357], [1.126, 11.628, 1.667], [4.718, 2.903, 11.917], [14.809, 6.341, 11.061], [11.885, 4.684, 10.3], [6.24, 12.026, 6.389], [8.74, 7.075, 5.113], [7.345, 10.709, 0.581], [9.742, 8.224, 9.253], [14.541, 12.745, 13.455], [0.149, 0.457, 1.337], [7.906, 12.255, 10.169], [13.249, 0.081, 12.926], [7.341, 4.674, 9.841], [8.716, 0.699, 5.625], [13.176, 9.913, 0.829], [14.195, 14.471, 6.582], [8.164, 5.9, 0.999], [9.86, 5.095, 6.788], [1.122, 9.74, 12.577], [8.117, 1.955, 2.533], [9.717, 14.248, 1.411], [4.124, 6.958, 11.617], [8.096, 5.332, 12.435], [10.89, 6.429, 1.084], [14.893, 9.943, 10.136], [13.921, 4.141, 2.407], [7.223, 0.957, 9.28], [11.674, 1.099, 1.133], [3.397, 12.945, 0.655], [12.315, 3.365, 12.939], [3.518, 6.36, 4.535], [12.326, 11.47, 3.635], [6.141, 14.296, 13.504], [9.222, 10.34, 2.583], [7.41, 4.532, 3.597], [14.478, 4.367, 6.653], [1.436, 7.351, 1.41], [10.543, 12.597, 5.64]]}}, "structure_relaxed_by_dft": {"cubic_cell_side_angstrom": 15.163, "positions_angstrom": {"Ge": [[6.574, 14.352, 5.293], [14.784, 1.839, 3.621], [2.17, 9.621, 8.938], [13.516, 9.598, 4.92], [4.497, 12.512, 3.108], [2.159, 13.127, 9.46], [5.602, 5.284, 13.162], [3.401, 6.451, 7.186], [1.086, 7.193, 3.973], [2.812, 4.646, 10.748], [12.577, 12.444, 7.188], [4.464, 10.14, 10.104], [12.374, 11.638, 14.013], [5.475, 12.296, 8.976], [8.938, 14.194, 8.272], [14.295, 5.729, 4.486], [6.114, 7.042, 9.939], [10.542, 3.265, 2.788], [14.747, 3.992, 12.33], [7.599, 14.85, 11.458], [2.634, 0.135, 2.002], [2.761, 9.626, 1.77], [10.787, 9.033, 0.658], [8.613, 0.336, 14.469], [0.297, 0.49, 11.687], [3.055, 2.383, 13.984]], "Se": [[0.478, 2.599, 10.586], [1.434, 7.51, 8.002], [6.676, 13.466, 3.026], [9.75, 0.23, 12.356], [0.074, 14.173, 9.836], [13.245, 10.121, 7.202], [0.743, 9.52, 4.599]], "Te": [[11.71, 12.406, 9.587], [5.457, 7.963, 7.597], [1.207, 2.381, 5.534], [2.84, 14.2, 4.458], [9.267, 9.203, 6.638], [3.822, 4.116, 8.241], [8.378, 2.876, 15.067], [7.5, 9.148, 10.567], [4.132, 2.214, 1.245], [12.254, 9.36, 12.286], [2.454, 15.162, 13.102], [5.964, 8.116, 0.281], [12.262, 6.337, 7.751], [11.182, 0.094, 9.311], [9.616, 9.554, 13.541], [7.145, 2.792, 6.194], [3.958, 10.014, 14.656], [4.28, 14.632, 9.255], [10.007, 2.887, 9.384], [4.87, 5.291, 0.451], [14.165, 7.653, 13.509], [4.451, 9.964, 3.758], [12.387, 7.422, 4.075], [4.755, 1.066, 5.318], [1.838, 11.678, 7.306], [11.31, 2.653, 5.435], [3.004, 11.841, 11.688], [1.241, 4.218, 14.331], [12.709, 0.267, 4.383], [1.126, 11.656, 2.034], [4.79, 3.014, 12.037], [14.76, 6.324, 11.094], [11.978, 4.629, 10.372], [6.331, 12.036, 6.49], [8.789, 6.918, 5.019], [7.427, 10.629, 0.267], [9.81, 8.335, 9.155], [14.749, 12.781, 13.625], [0.131, 0.422, 1.473], [7.748, 12.461, 10.424], [13.408, 0.088, 13.202], [7.512, 4.837, 10.102], [8.85, 0.58, 5.635], [13.278, 9.855, 0.796], [14.243, 14.41, 6.543], [8.074, 6.021, 0.983], [9.912, 5.001, 6.939], [1.257, 9.719, 12.685], [8.09, 1.93, 2.531], [10.025, 14.289, 1.23], [4.146, 7.036, 11.741], [8.17, 5.625, 12.687], [10.846, 6.436, 0.818], [15.055, 9.952, 10.252], [13.961, 4.072, 2.495], [7.147, 1.006, 9.215], [11.794, 1.253, 1.318], [3.243, 13.009, 0.715], [12.349, 3.317, 12.963], [3.46, 6.332, 4.569], [12.296, 11.462, 3.452], [6.258, 14.599, 13.715], [9.281, 10.43, 2.321], [7.394, 4.487, 3.742], [14.377, 4.504, 6.787], [1.559, 7.356, 1.404], [10.572, 12.527, 5.518]]}}, "run_times": ["melt and quench on a learned NEP in LAMMPS, and an anneal on PET-MAD-S 1.6, 6 runs (100 atoms): 643 to 1,117 s each on 4 vCPUs (AMD EPYC, Intel Xeon).", "r²SCAN+rVV10 relaxation in VASP, 6 runs (100 atoms): 494 to 1,484 s each on 16 vCPUs (AMD EPYC, Intel Xeon).", "r²SCAN response to a field in VASP, 3 runs (100 atoms): 1,727 to 3,842 s each on 16 vCPUs (Intel Xeon).", "r²SCAN+rVV10 elastic constants in VASP, 6 runs (100 atoms): 860 to 1,479 s each on 16 vCPUs (AMD EPYC, Intel Xeon).", "HSE06 levels in VASP, 4 runs (100 atoms): 241 to 479 s each on 16 vCPUs (AMD EPYC).", "r²SCAN optical spectrum in VASP, 4 runs (100 atoms): 521 to 774 s each on 16 vCPUs (AMD EPYC).", "r²SCAN response to a field in VASP, with no result: 124 s on 16 vCPUs (AMD EPYC).", "r²SCAN+rVV10 force constants in VASP, 2 runs (100 atoms): 530 to 587 s each on 16 vCPUs (AMD EPYC, Intel Xeon)."]}